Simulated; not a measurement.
{"formula": "LiTlFe2Cl8", "space_group": "C2/m", "property": "refractive index and optical absorption", "method": {"name": "r²SCAN+U+rVV10 by independent particles, moved to HSE06's gap, without excitons, local fields, phonons or spin–orbit coupling", "program": "dft", "known_error": "We have no test on magnets, and in our tests on 54 other crystals with direct gaps over 1.2 eV, it missed the refractive index measured below the gap by 3% on average."}, "notes": ["In a magnet one shift for all transitions is crude, and those within an ion's own shell, which colour many such crystals, are missing. Its magnetic order, with its orbitals, has less symmetry than the given structure, and so adds to any difference between polarisations. Domains, or warmth, would average that part out. If p, d or f levels of Tl form a band edge, spin–orbit coupling mixes them, which can brighten a weak or forbidden transition, though not one that parity forbids.", "The onsets share the error of HSE06's gap. In our tests on 44 magnetic insulators of 3d metals, HSE06 missed the measured gap, mostly an edge of absorption, by 0.7 eV on average, and was usually too wide.", "The remaining notes are on the crystal's structure and ground state.", "In our tests on five chlorides and bromides, the gap in r²SCAN with a U was up to 1.5 eV too narrow.", "r²SCAN+U+rVV10 can choose the wrong magnetic order, or give one to a crystal that really has none."], "values": {"refractive_index_at_long_wavelengths": 1.86, "electronic_permittivity": 3.47, "refractive_index_at_589_nm": 1.94, "refractive_index_at_589_nm_by_polarisation": {"nearly perpendicular to the bc plane": 1.92, "along b": 1.94, "at 6° from c": 1.98}, "birefringence_at_long_wavelengths": 0.052, "birefringence_at_589_nm": 0.058, "abbe_number": 12, "onset_of_direct_absorption_at_1_per_μm_eV": 3.31, "onset_above_band_gap_eV": 0.07, "onset_of_direct_absorption_at_10_per_μm_eV": 3.47, "direct_absorption_at_589_nm_per_μm": 0, "efficiency_of_an_ideal_solar_cell_0.5_μm_thick_by_direct_absorption_percent": 2.2}, "structure": {"cell": {"a": 10.067, "b": 7.147, "c": 8.968, "beta": 98.89}, "sites": [["Li", "2a", 0, 0, 0], ["Tl", "2c", 0, 0, 0.5], ["Fe", "4i", 0.3955, 0, 0.2143], ["Cl", "4i", 0.2476, 0, 0.0073], ["Cl", "4i", 0.3142, 0, 0.4286], ["Cl", "8j", -0.0264, 0.2494, 0.7886]], "relaxed_in": "r²SCAN+U+rVV10 (U = 2.5 eV on Fe)", "starting_structure": "a calculated one from the Alexandria database"}, "ground_state": {"method": "r²SCAN+U+rVV10", "program": "dft", "energy_above_hull_meV_per_atom": 29, "magnetic_order": "antiferromagnetic"}, "notes_on_the_results": {"notes": ["Every transition is moved up by 0.75 eV, which makes the least direct gap 3.29 eV, as in HSE06. The band gap in HSE06 is 3.24 eV, and without phonons nothing is absorbed between the two.", "The transition across r²SCAN+U+rVV10's least direct gap is weak: its Kane energy 2|p|²/m is 0.04 eV, as a mean over polarisations. That is summed over the 2 transitions within about 0.03 eV of the lowest. No transition at that point up to 3.0 eV higher has a mean Kane energy of 1 eV.", "The polarisations' onsets lie close together: their spread, from where one reaches 1 per μm to where all do, is 0.05 eV.", "Up to 10 eV, the mean ε₂, smoothed by 0.1 eV, has peaks of 3.3 at 4.0 eV, 3.3 at 6.9 eV and 2.9 at 7.6 eV."]}, "run_times": {"this_property": ["HSE06 single point with band energies (24 atoms, 12 k-points, bands at 6 k-points, spin-polarised): 50 s on 32 vCPUs (Intel Xeon).", "r²SCAN+U+rVV10 single point with independent-particle optics (24 atoms, 72 k-points, 239 bands, k·p interpolation between the k-points, spin-polarised): 3.6 min on 16 vCPUs (Intel Xeon).", "r²SCAN+U+rVV10 single point with independent-particle optics (24 atoms, 72 k-points, 1 k-point for the optics, 70 empty bands, spin-polarised): 64 s on 16 vCPUs (AMD EPYC).", "Together these used 1.7 vCPU-hours."]}}